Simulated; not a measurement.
{"formula": "Sm2O2(CN2)", "space_group": "P-3m1", "property": "elastic stiffness", "method": {"name": "r²SCAN, from the stresses under strains of about 1% with the atoms relaxed, at 0 K", "program": "our DFT code", "known_error": "In our tests of r²SCAN on semiconductors and insulators without moments, the bulk modulus was typically 6% from the measured one (167 crystals), and the shear modulus 4%, mostly too high (57)."}, "notes": ["The constants are the independent ones, in Voigt's notation, with x along a and y in the plane of a and b.", "The first three moduli are a polycrystal's, as Hill's means of Reuss's and Voigt's bounds, and they give the sound speeds and the Debye temperature. The hydrostatic bulk modulus is a single crystal's, in the limit of zero pressure. The minimum conductivity is Cahill's estimate of what vibrations alone would carry in the same solid fully disordered, at high temperature, and isn't the crystal's.", "An elastically stable crystal can still have unstable vibrations.", "With 4f held in the core, any softening from those electrons' order or their response to a strain is left out. In our tests on 19 such crystals of trivalent lanthanides, eight of them elements, the bulk modulus was typically 4% from the measured one.", "The remaining notes are on the crystal's structure and ground state.", "Sm is calculated as trivalent, with its 4f electrons held in the core, so their moment and levels are left out. Its PAW file is pslibrary's, regenerated with an added f projector that was set by agreement with VASP.", "Sm's empty 4f level may really lie below the conduction band, and narrow the gap.", "The gap in r²SCAN is usually too narrow, unless a real 4f level lies inside it."], "caution": "Some of these results are doubtful; see the notes after them.", "values": {"bulk_modulus_GPa": 123, "shear_modulus_GPa": 25.1, "young_modulus_GPa": 70.4, "poisson_ratio": 0.4, "elastically_stable": true, "elastic_constants_GPa": {"C11": 184, "C12": 89.6, "C13": 86.2, "C33": 221, "C44": 7.8, "C14": -2.8}, "density_g_per_cm3": 5.9, "hydrostatic_bulk_modulus_GPa": 123, "bulk_modulus_bounds_GPa": [123, 124], "shear_modulus_bounds_GPa": [15.6, 34.5], "universal_anisotropy_index": 6.0, "bulk_over_shear_modulus": 4.93, "young_moduli_along_x_y_z_GPa": [128, 128, 167], "linear_compressibilities_along_x_y_z_per_TPa": [2.95, 2.95, 2.22], "longitudinal_sound_speed_km_per_s": 5.16, "transverse_sound_speed_km_per_s": 2.06, "mean_sound_speed_km_per_s": 2.33, "debye_temperature_K": 282, "minimum_lattice_thermal_conductivity_W_per_m_K": 0.85}, "structure": {"cell": {"a": 3.828, "c": 8.269}, "sites": [["Sm", "2d", "1/3", "2/3", 0.3207], ["C", "1a", 0, 0, 0], ["O", "2d", "1/3", "2/3", 0.6031], ["N", "2c", 0, 0, 0.1485]], "relaxed_in": "r²SCAN", "starting_structure": "a calculated one from the Materials Project"}, "ground_state": {"method": "r²SCAN", "program": "our DFT code", "energy_above_hull_meV_per_atom": 0, "magnetic_order_without_4f_moments": "none"}, "notes_on_the_results": {"notes": ["The crystal is so anisotropic that its polycrystal's shear modulus, and what follows from that, is only a rough guide."]}, "run_times": {"this_property": ["Our DFT code, r²SCAN relaxation in a fixed cell for the elastic constants, 4 runs (7 atoms, 243 k-points, 5 steps): 9 to 15 s each on 16 vCPUs (AMD EPYC), summing to 50 s.", "Our DFT code, r²SCAN relaxation in a fixed cell for the elastic constants (7 atoms, 243 k-points, 3 steps): 11 s on 4 vCPUs (AMD EPYC).", "Together these used 14 vCPU-minutes."]}}